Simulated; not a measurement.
{"formula": "CaPdIrO6", "space_group": "P-31c", "property": "magnetic ordering temperature, exchange couplings and magnons", "method": {"name": "r²SCAN fit to collinear orders' energies, with a classical Monte Carlo", "program": "The DFT code and UppASD 6.0.2", "known_error": "On insulators in our tests, it came within a quarter of the measured ordering temperature for 8 of 17, and was mostly too high."}, "notes": ["The couplings are from the energies of collinear orders, with the relaxed crystal held. 10 runs were made, in cells of up to 36 atoms. The k-meshes have 48 to 108 points.", "The magnons are from linear spin-wave theory without anisotropy.", "The Curie–Weiss temperature is much rougher than an ordering temperature, and can have the wrong sign where couplings compete.", "A coupling's neighbours are the number of such pairs that an atom of its first site has, on average.", "With the same couplings, quantum spins S would have mean-field and Curie–Weiss temperatures (S + 1)/S times as large as these classical ones.", "The values leave out spin–orbit coupling.", "The remaining notes are on the crystal's structure and ground state.", "The magnetic orders were compared without spin–orbit coupling, which is strong on Ir, and can change which is lowest.", "r²SCAN can choose the wrong magnetic order, or give one to a crystal that really has none."], "caution": "The crystal's structure or ground state is in some doubt; see the notes after the results.", "values": {"neel_temperature_K": 50, "mean_field_temperature_K": 60, "curie_weiss_temperature_K": -9.9, "model_keeps_the_order": true, "magnon_bandwidth_meV": 13, "fastest_magnon_speed_km_per_s": 4.6, "mean_spins_with_what_they_induce_μB": {"Ir": 3.0}, "chief_couplings": [{"pair": "Ir–Ir", "distance_Å": 5.17, "neighbours": 6, "spins": "parallel", "J_meV": 1.08}, {"pair": "Ir–Ir", "distance_Å": 5.81, "neighbours": 6, "spins": "opposed", "J_meV": -0.97}, {"pair": "Ir–Ir", "distance_Å": 7.77, "neighbours": 6, "spins": "opposed", "J_meV": -0.54}]}, "structure": {"cell": {"a": 5.168, "c": 9.963}, "sites": [["Ca", "2b", 0, 0, 0], ["Pd", "2c", "1/3", "2/3", 0.25], ["Ir", "2d", "2/3", "1/3", 0.25], ["O", "12i", 0.0092, 0.3691, 0.6434]], "relaxed_in": "r²SCAN", "starting_structure": "a calculated one from the Alexandria database"}, "ground_state": {"method": "r²SCAN", "program": "dft", "energy_above_hull_meV_per_atom": 14, "magnetic_order": "antiferromagnetic"}, "notes_on_the_results": {"notes": ["They are fitted to E = −Σ J e·e over pairs of unit vectors, so a positive J favours parallel spins. There are 3 couplings, out to 7.8 Å, which take in those of longer bonds. The fit misses the energies by 0.06 meV per spin, where those energies span 9.5 meV per spin.", "All of one atom's couplings add up to: Ir +15.5 meV. In such a sum each counts as positive where it favours this order. In the model, parallel spins lie 9.1 meV per spin above this order, with the structure held.", "In the model this order is stable against every small turn, so no spiral, canting or other order lies lower.", "The remaining notes are on the crystal's structure and ground state.", "Without a U, the gap in r²SCAN of a compound with moments on an open d shell can be several times too narrow."]}, "run_times": {"this_property": ["r²SCAN single point, 2 runs (18 atoms, 108 k-points, spin-polarised): 23 to 31 s each on 4 vCPUs (AMD EPYC).", "r²SCAN single point, 8 runs (36 atoms, spin-polarised): from 11 s (48 k-points) to 48 s (54 k-points) on 16 vCPUs (AMD EPYC), summing to 3.3 min.", "UppASD, classical Heisenberg Monte Carlo temperature scan with the model's ground state and spin waves (2 spins and 18 couplings per cell, supercells of some thousands of spins): 20 s on 16 vCPUs (AMD EPYC).", "Together these used 62 vCPU-minutes."]}}